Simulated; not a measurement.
{"formula": "Na2Dy2B2TeO10", "space_group": "P2_1/c", "property": "electric field gradients and quadrupole couplings", "method": {"name": "r²SCAN", "program": "our DFT code", "known_error": "In our tests on 74 crystals, 83 quadrupole couplings of various elements lay typically 10% from the measured ones, and within 25% four times in five, though small ones can be far off."}, "notes": ["The gradients are for atoms at rest. Vzz is the tensor's principal value of largest size. A coupling is the size of eQVzz/h, for the isotope's tabulated quadrupole moment Q (Stone, IAEA, INDC(NDS)-0833, 2021). A site's number counts its element's sites in the structure's order.", "Spin–orbit coupling is left out, which can move the gradients at and beside Te. In our tests it moved some heavy elements' by next to nothing, and Bi's in Bi₂Se₃ by over half.", "Any hyperfine field from the 4f moments of Dy is left out.", "The remaining notes are on the crystal's structure and ground state.", "Dy is calculated as trivalent, with its 4f electrons held in the core, so their moment and levels are left out. Its PAW file is pslibrary's, regenerated with an added f projector that was set by agreement with VASP.", "The gap in r²SCAN is usually too narrow, but the 4f levels that are left out, above all Pr's and Tb's, can really lie inside a wide gap, and make the real one narrower still.", "The ground state's values with spin–orbit coupling are our DFT code's without it, plus the changes that VASP finds in r²SCAN, since our DFT code can't add it with our PAW files that hold 4f electrons in the core."], "caution": "Some of these results are doubtful; see the notes after them.", "values": {"sites": {"Na": {"Vzz_1e21_V_per_m2": -1.02, "asymmetry": 0.36, "isotope": "23Na", "quadrupole_coupling_size_MHz": 2.56, "highest_NQR_line_MHz": 1.31}, "Dy": {"Vzz_1e21_V_per_m2": null}, "B": {"Vzz_1e21_V_per_m2": 2.68, "asymmetry": 0.43, "Vzz_axis": "at 89° to its shortest bond (to O)", "isotope": "11B", "quadrupole_coupling_size_MHz": 2.63, "highest_NQR_line_MHz": 1.35}, "Te": {"Vzz_1e21_V_per_m2": 15.3, "asymmetry": 0.29}, "O1": {"Vzz_1e21_V_per_m2": 10.7, "asymmetry": 0.06, "isotope": "17O", "quadrupole_coupling_size_MHz": 6.63, "highest_NQR_line_MHz": 1.99}, "O2": {"Vzz_1e21_V_per_m2": 11.5, "asymmetry": 0.12, "isotope": "17O", "quadrupole_coupling_size_MHz": 7.14, "highest_NQR_line_MHz": 2.13}, "O3": {"Vzz_1e21_V_per_m2": -5.98, "asymmetry": 0.84, "isotope": "17O", "quadrupole_coupling_size_MHz": 3.7, "highest_NQR_line_MHz": 1.01}, "O4": {"Vzz_1e21_V_per_m2": 9.71, "asymmetry": 0.5, "isotope": "17O", "quadrupole_coupling_size_MHz": 6.01, "highest_NQR_line_MHz": 1.73}, "O5": {"Vzz_1e21_V_per_m2": -5.49, "asymmetry": 0.74, "isotope": "17O", "quadrupole_coupling_size_MHz": 3.4, "highest_NQR_line_MHz": 0.938}}}, "structure": {"cell": {"a": 6.29, "b": 9.949, "c": 6.735, "beta": 103.93}, "sites": [["Na", "4e", 0.412, 0.11, 0.832], ["Dy", "4e", 0.1261, 0.6672, 0.0224], ["B", "4e", 0.337, 0.0997, 0.3708], ["Te", "2a", 0, 0, 0], ["O", "4e", 0.0089, 0.1493, 0.8235], ["O", "4e", 0.1589, 0.6162, 0.3636], ["O", "4e", 0.2005, 0.0605, 0.4903], ["O", "4e", 0.2914, 0.0591, 0.1631], ["O", "4e", 0.4825, 0.6745, 0.0587]], "relaxed_in": "r²SCAN", "starting_structure": "a calculated one from the Materials Project"}, "ground_state": {"method": "r²SCAN", "program": "our DFT code", "energy_above_hull_meV_per_atom": 0, "magnetic_order_without_4f_moments": "none"}, "notes_on_the_results": {"notes": ["In 10²¹ V/m², Vzz comes out as −7.93 (asymmetry 0.34) at Dy. That isn't given as a value, since the 4f electrons are frozen as a round shell, which leaves out their own gradient.", "By Löwdin's projections, B's p orbital along the axis of Vzz holds 0.54 electrons, and the two across it 0.64 each on average. These counts move charge from anions to cations, so they compare only between sites with like neighbours, and to about 0.03 electron. In our tests an imbalance of under 0.2 electron followed the gradient poorly.", "Where the asymmetry is near 1, Vzz's sign and axis say little."]}, "run_times": {"this_property": ["Our DFT code, r²SCAN single point with electric field gradients (34 atoms, 96 k-points): 16 s on 16 vCPUs (AMD EPYC).", "Our DFT code, r²SCAN single point (34 atoms, 96 k-points): 34 s on 16 vCPUs (AMD EPYC).", "Together these used 13 vCPU-minutes."]}}